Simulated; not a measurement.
{"formula": "SrCuScTe3", "space_group": "Cmcm", "property": "refractive index and optical absorption", "method": {"name": "r²SCAN+rVV10 by independent particles, moved to HSE06's gap, without excitons, local fields, phonons or spin–orbit coupling", "program": "dft", "known_error": "In our tests on 54 crystals with direct gaps over 1.2 eV, it missed the refractive index measured below the gap by 3% on average, while Abbe numbers were about a quarter too high, and absorption near the edge was often only half the measured."}, "notes": ["If p, d or f levels of Te form a band edge, spin–orbit coupling mixes them, which can brighten a weak or forbidden transition, though not one that parity forbids, and can shrink the spread between polarisations.", "The onsets share the error of HSE06's gap. In our tests on 80 compounds of Cu or Ag, HSE06 missed the measured gap by 0.35 eV on average, and was usually too narrow.", "The remaining notes are on the crystal's structure and ground state.", "r²SCAN+rVV10 puts Cu's and Ag's filled d levels too high, so such a compound's gap is typically 0.6 to 1.1 eV too narrow, and can close.", "With spin–orbit coupling a gap in r²SCAN+rVV10 is usually too narrow, so it needn't be nearer the real one than the gap without."], "caution": "Some of these results are doubtful; see the notes after them.", "structure": {"cell": {"a": 4.238, "b": 14.263, "c": 10.916}, "sites": [["Sr", "4c", 0, 0.244, 0.25], ["Cu", "4c", 0, 0.5314, 0.25], ["Sc", "4a", 0, 0, 0], ["Te", "4c", 0, 0.924, 0.25], ["Te", "8f", 0, 0.363, 0.5559]], "relaxed_in": "r²SCAN+rVV10", "starting_structure": "a calculated one, made by putting other elements into a structure from the Materials Project or the Crystallography Open Database and relaxing it with the learned potential PET-OMat"}, "values": {"refractive_index_at_long_wavelengths": 3.05, "electronic_permittivity": 9.3, "refractive_index_at_589_nm": 3.81, "refractive_index_at_589_nm_by_polarisation": {"along a": 3.71, "along b": 3.46, "along c": 4.23}, "birefringence_at_long_wavelengths": 0.172, "birefringence_at_589_nm": 0.771, "abbe_number": null, "onset_of_direct_absorption_at_1_per_μm_eV": 1.25, "onset_above_band_gap_eV": 0.34, "onset_of_direct_absorption_at_10_per_μm_eV": 2.13, "direct_absorption_at_589_nm_per_μm": 8.9, "efficiency_of_an_ideal_solar_cell_0.5_μm_thick_by_direct_absorption_percent": 19.7}, "ground_state": {"method": "r²SCAN+rVV10", "program": "dft", "energy_above_hull_meV_per_atom": 0, "magnetic_order": "none"}, "notes_on_the_results": {"notes": ["Every transition is moved up by 0.48 eV, which makes the least direct gap 1.22 eV, as in HSE06. The band gap in HSE06 is 0.92 eV, and without phonons nothing is absorbed between the two.", "The transition across r²SCAN+rVV10's least direct gap, at Γ, is weak: its Kane energy 2|p|²/m is 0.28 eV, as a mean over polarisations (0.85 along a, 0.00 along b and 0.00 along c). The first transition at that point whose mean Kane energy is 1 eV or more lies 0.71 eV higher.", "Some polarisation reaches 1 per μm at 1.22 eV, and at 1.87 eV all of them do, a spread of 0.65 eV. By axis, it is first reached at 1.22 eV along a, 1.55 eV along b and 1.87 eV along c.", "Up to 8 eV, the mean ε₂, smoothed by 0.1 eV, has peaks of 11 at 2.9 eV and 11 at 4.6 eV.", "Light of 589 nm lies above the direct gap, so the index there is the real part of a complex one, which we haven't tested and which can change fast with the wavelength. The mean index rises by 0.3231 from 656 to 486 nm, for an Abbe number of 8.7, which doesn't count, since the crystal absorbs at or near those wavelengths.", "Sunlight (AM1.5G) offers 52.1 mA/cm² above the band gap of 0.92 eV, of which a film 500 nm thick on a mirror, with no reflection at its front, absorbs 34.7 by direct transitions. With only the radiative loss of a perfect absorber with that gap, a film's efficiency would be 19.7%.", "Spin–orbit coupling, which is left out, narrows the least direct gap by 0.23 eV, and may move the onsets by as much. The absorption at 589 nm could then be much stronger."]}, "run_times": {"this_property": ["HSE06 single point with band energies (12 atoms, 81 k-points, bands at 3 k-points): 91 s on 16 vCPUs (Intel Xeon).", "HSE06 single point (12 atoms, 81 k-points): 94 s on 16 vCPUs (AMD EPYC).", "r²SCAN+rVV10 single point with independent-particle optics (12 atoms, 120 k-points, 60-point k-mesh for the optics, 168 bands, k·p interpolation between the k-points): 2.0 min on 4 vCPUs (AMD EPYC).", "r²SCAN+rVV10 single point with independent-particle optics (12 atoms, 120 k-points, 1 k-point for the optics, 39 empty bands): 50 s on 4 vCPUs (AMD EPYC).", "Together these used 61 vCPU-minutes."]}}